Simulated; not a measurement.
{"fragment": "SiCl2OCH(CH2N(CH3)2)(CH3)", "formula": "SiC5H12NOCl2", "face": "δ-Ni₂Si(100)", "about": "Part of a network of reactions for the thermal atomic layer deposition of Ni2Si on itself. The slab was cut from the crystal at rev-vdW-DF2's lattice (a = 5.016, b = 3.715, c = 7.040 Å), and is 6.9 Å thick, with its lowest 44% of atoms held and Ni outermost. In rev-vdW-DF2 it had the lowest surface energy, by only 1 to 3%, of 57 endings of 9 low-index faces that aren't polar, each in its smallest cell, at chemical potentials midway between those of the film's equilibria with its two neighbouring solids. In rev-vdW-DF2's tests of this slab with Cl, CO and an adatom, a finer k-mesh than the energies' moved an energy of adsorption by up to 0.007 eV (0.5%), a wider cell (where the site was the same) by 0.009 eV (0.7%), and more held layers by 0.07 eV (5.0%), where the percentages are of those energies' mean size. The film is taken to be this form of the crystal, though it may grow in another, or be amorphous.", "method": "Plane-wave PAW DFT. rev-vdW-DF2 made the structures and vibrations, from starts that learned potentials proposed, and r²SCAN+rVV10, optB88-vdW and RPBE are single points on those structures. optB88-vdW is close kin to rev-vdW-DF2, so their agreement shows little, and RPBE has no dispersion, so it binds large fragments too weakly. A star marks what is adsorbed. Each fragment is alone in its cell on a clean face, where a film that grows is crowded and rough. Energies are electronic, with no zero-point energy unless they say so. The slab is Ni72Si36, with its lowest 48 atoms held, in a cell of 1.57 nm² by 25 Å, with a dipole correction. Its k-mesh is 2×2 shifted for structures and 2×2 shifted for energies, which are extrapolated from a Gaussian smearing of 0.2 eV. Each energy had a search for lower electronic states. rev-vdW-DF2's also tested for a magnet, and the other methods have spin only where it found one. Free molecules and solids were relaxed in rev-vdW-DF2 too, in cells and meshes of their own, and each method has one cutoff for them and the slab. Atoms count as bonded within 1.22 times the sum of their covalent radii plus 0.1 Å, and hollows of different stacking aren't told apart. Wavenumbers are with the slab held still, so by the reduced mass the stretch of a bond to one of its atoms is too low, by up to about half where that atom is much the lighter.", "search": "The learned potential PET-MAD relaxed 112 starts, which were made by docking it at random sites. It then tried 96 changes to the lowest. Another learned potential relaxed 144 more starts. DFT relaxed 4 of the proposed structures.", "known_errors": ["Against 9 binding energies of H, O and small molecules on Ru, Rh and Ir, derived from measurements, the mean absolute error was 0.33 eV (29% of the mean size) in rev-vdW-DF2, 0.49 (43%) in r²SCAN+rVV10, 0.33 (29%) in optB88-vdW and 0.29 (25%) in RPBE. In rev-vdW-DF2, all of them were too strong. RPBE's error is mostly that of NH₃ and two alkanes, which it binds too weakly or not at all. In rev-vdW-DF2, 7 differences between them of over 0.2 eV (0.61 on average) were 25% off, and 100% had the right sign. So rev-vdW-DF2 missed our pass mark (0.2 eV and 25%, with differences under 50% off and 85% right in sign). Trends between faces are barely tested. No measured case had a halogen, a precursor or a large ligand, or was on Mo or a compound.", "A random 75 early fragments were searched again, about three times as hard and from another seed. In rev-vdW-DF2 that found a state over 0.1 eV lower (3% of a mean formation energy) in 6 of them, by at most 0.8 eV. The larger ones among them had had about 50 to 65 starts on PET-MAD, where later ones have 112."], "first_starts_that_became_something_else_on_PET-MAD": {"SiClOCH(CH2N(CH3)2)(CH3)* + Cl*": 6, "cyclo[CH(CH3)CH2N(CH3)2SiCl2O]*": 1, "SiHCl2OCH(CH2N(CH2)(CH3))(CH3)*": 1}, "formation_energy_eV": {"reaction": "5 CH4(g) + NH3(g) + H2O(g) + SiH4(g) + 2 HCl(g) → SiCl2OCH(CH2N(CH3)2)(CH3)* + 9.5 H2(g)", "rev-vdW-DF2": -0.69, "r²SCAN+rVV10": -0.58, "optB88-vdW": -0.87, "RPBE": 2.82, "range": "3.69 eV, 298% of their mean size (0.29 eV without RPBE)", "signs": "differ, but only by RPBE's"}, "in_rev-vdW-DF2": {"bonded": "N to 1 Ni; Si to 2 Ni; Cl to 1 Ni", "bonds_to_the_slab_Å": {"N10–Ni(s)": [2.06], "Si20–Ni(s)": [2.21, 2.6], "Cl22–Ni(s)": [2.33]}, "own_bonds_Å": {"C1–C5": 1.52, "C5–C7": 1.52, "C7–N10": 1.5, "N10–C11": 1.49, "N10–C15": 1.49, "C5–O19": 1.42, "O19–Si20": 1.66, "Si20–Cl21": 2.1, "Si20–Cl22": 2.22}, "bader_charge_e": -0.02, "bader_charges_e": {"C1": 0.02, "C5": 0.51, "C7": 0.29, "N10": -0.91, "C11": 0.29, "C15": 0.28, "O19": -1.35, "Si20": 2.07, "Cl21": -0.74, "Cl22": -0.66}, "work_function_eV": {"clean": 4.96, "with_it": 4.52}, "d_band_centre_of_the_bonded_atoms_when_clean_eV": -1.44, "largest_move_of_a_slab_atom_Å": 0.25, "wavenumbers_cm-1": "35 46 58 79 91 109 135 156 173 180 184 191 211 226 234 262 280 320 336 342 367 431 468 486 513 526 688 826 878 905 952 970 996 1052 1078 1089 1124 1139 1166 1205 1244 1273 1314 1350 1363 1384 1401 1416 1419 1426 1433 1438 1441 1447 2660 2891 2898 2904 2941 2954 2985 3014 3016 3017 3036 3116", "poses_and_their_eV_above_it_on_the_structures_mesh": [["N to 1 Ni; Si to 2 Ni; Cl to 1 Ni", 0.0], ["N to 1 Ni; Si to 1 Ni; Cl to 1 Ni", 0.03], ["N to 1 Ni; Si to 1 Ni; Cl to 1 Ni (×2)", 0.04], ["N to 1 Ni; Si to 2 Ni; Cl to 1 Ni", 0.08]], "structure_Å": "C1 0.00 0.00 3.05; H2 -0.17 -0.02 4.14; H3 -0.24 1.01 2.68; H4 1.06 -0.20 2.85; C5 -0.88 -1.02 2.35; H6 -0.69 -0.96 1.25; C7 -0.53 -2.44 2.79; H8 -0.68 -2.52 3.89; H9 0.54 -2.57 2.58; N10 -1.24 -3.59 2.15; C11 -0.48 -4.82 2.52; H12 -0.99 -5.70 2.11; H13 0.53 -4.77 2.10; H14 -0.42 -4.90 3.62; C15 -2.61 -3.75 2.72; H16 -3.07 -4.66 2.31; H17 -3.23 -2.89 2.47; H18 -2.55 -3.84 3.82; O19 -2.26 -0.73 2.60; Si20 -3.37 0.11 1.71; Cl21 -3.79 1.84 2.82; Cl22 -5.11 -1.13 2.31; Ni(s) -1.39 -3.50 0.10; Ni(s) -3.18 0.55 -0.45; Ni(s) -4.57 -1.54 0.09"}, "run_times": ["a search for a fragment's poses with the learned potential PET-MAD (130 atoms): 1,025 s on 16 vCPUs (AMD EPYC).", "relaxations with a learned potential, and not DFT (130 atoms): 27 s on one shared H100.", "rev-vdW-DF2 relaxation of a slab, 5 runs (108 to 130 atoms): 70 to 1,271 s each on 16 vCPUs (AMD EPYC, Intel Xeon).", "rev-vdW-DF2 single point on a slab, with a search for lower electronic states, 4 runs (108 to 130 atoms): 65 to 919 s each on 16 vCPUs (AMD EPYC, Intel Xeon).", "r²SCAN+rVV10 single point on a slab, with a search for lower electronic states, 2 runs (108 to 130 atoms): 272 to 339 s each on 16 vCPUs (AMD EPYC, Intel Xeon).", "optB88-vdW single point on a slab, with a search for lower electronic states, 2 runs (108 to 130 atoms): 76 to 238 s each on 16 vCPUs (AMD EPYC, Intel Xeon).", "RPBE single point on a slab, with a search for lower electronic states, 2 runs (108 to 130 atoms): 70 to 110 s each on 16 vCPUs (AMD EPYC, Intel Xeon).", "rev-vdW-DF2 force constants of an adsorbate by finite differences in the DFT code, 4 runs (130 atoms): 892 to 2,335 s each on 16 vCPUs (AMD EPYC, Intel Xeon)."]}